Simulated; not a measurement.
{"material": "amorphous SiO₂/largely crystalline HfO₂ with an oxide layer of 75% Sc and 25% Mg", "family": "dipole layers between amorphous silica and largely crystalline hafnia", "design": {"dopant": "Mg", "codopant": "Sc", "share": 75}, "added_cations_1e14_per_cm2": {"Mg": 1.81, "Sc": 5.44}, "method": "Learned potentials made this structure. NEP89 quenched the two films, and PET-MAD relaxed them, and then, with every mass set to 25 u, melted the middle of the stack at 5000 K, held it at 3200 K for 4.5 ps, cooled it to 1400 K in 9 ps and then to 100 K, and relaxed it. r²SCAN at 500 eV (PAW, Γ point, dipole correction) then relaxed it for up to 12 steps, towards 0.12 eV/Å. Atoms tagged 0 stayed where the potentials put them, and those tagged 2 moved as one body. The undoped stacks' and crystalline oxides' values were calculated beforehand in the DFT code, with the same PAW files. A threshold shift is the vacuum step of a blank, which is the same stack with a layer of HfO₂, less this stack's.", "check_against_measurements": "This method missed its check: for six elements, differences between mean shifts were 0.32 V off, where 0.25 was allowed and predicting no change gives 0.44. That supports a large change's direction, and not its size. The other quantities are unchecked. Measured with Sc alone, in other stacks: −0.05 V for a whole film of its oxide, with fixed charge taken out (Adachi et al., ECS Transactions 11(4), 157, 2007).", "limits": "There is no silicon channel, gate metal or fixed charge, and the layer was put at the interface by hand. The potentials have no explicit long-range electrostatics. PET-MAD's energies favour large dipoles more than r²SCAN's do, so it probably exaggerates differences between layers. The slab's free faces can set its gap. The melt's height is fixed by an assumed volume for each oxide, which the added thickness mostly repeats.", "note": "This is one small glass. Its step scatters from glass to glass by 0.6 to 1.2 V, depending on the layer, so only the mean of many is a prediction. A state's shares are as the DFT code divides it among the atoms, and another division would give other shares.", "zero_of_the_shifts": "The blank only adds HfO₂ to HfO₂, which should shift nothing, yet its vacuum step lies 0.26 ± 0.05 V from that of the stack with no layer, for an unknown cause. So the zero of these shifts is unsure by about that much, and those from the blank were mostly more negative than the measured ones. This layer's mean shift is negative from the blank and positive from the stack with no layer, so the calculation doesn't show which way it moves a threshold.", "threshold_shift_of_all_cells_V": {"mean": -0.183, "standard_error": 0.07, "cells": 128, "mean_from_the_stack_with_no_layer": 0.082}, "r2SCAN": {"vacuum_step_hafnia_less_silica_eV": -0.992, "slab_gap_eV": 4.05, "highest_filled_state_shares": {"O": 0.95, "Si": 0.0, "Hf": 0.04, "Mg": 0.0, "Sc": 0.0}, "lowest_empty_state_shares": {"O": 0.33, "Si": 0.0, "Hf": 0.33, "Mg": 0.0, "Sc": 0.33}, "threshold_shift_V": -0.43, "largest_force_left_eV_per_angstrom": 0.114, "dopants": {"Mg": {"effective_coordination_number": 4.41, "oxygen_bond_angstrom": 2.075, "share_of_its_oxygens_on_Si": 0.3, "share_of_its_oxygens_on_Hf": 0.8}, "Sc": {"effective_coordination_number": 4.69, "oxygen_bond_angstrom": 2.075, "share_of_its_oxygens_on_Si": 0.41, "share_of_its_oxygens_on_Hf": 0.81}}, "Si_O_Si_bridges": 40, "oxygens_on_one_Si": 16, "O_O_bonds": 0}, "structure_from_the_learned_potentials": {"cell_angstrom": [10.5, 10.5, 29.0], "elements": "O O Si O O O O O O Si Si O Si Si Si O O O Si O O O Si O O O Si Si O O Si O O O Si O Si O O Si O O O O O Si O Si O Si Si O O Si Si Si O O O O O Si O O O O Si Si O O O O Hf Hf O Hf O O Hf O Hf O O Hf Hf O Hf O Hf O O O O O O Hf O O O O O Hf O Hf O O Hf Hf O O Hf O O O O O O O O O Hf O O O O Hf O O Hf Hf Hf O O Hf O Hf Hf O O O O O Hf O O Mg O Sc Mg Sc O O Sc O O O O Sc O O Sc O Sc", "tags": "1000010001111101010001000001111010010001110111011001110010010001001010101112121211112221212222111111221111212121222121221211221211112222222211221111111111111111111", "positions_angstrom": [[5.614, 4.193, 10.524], [2.27, 1.735, 8.663], [4.449, 5.534, 6.465], [8.019, 7.15, 5.472], [8.524, 3.012, 6.697], [0.049, 4.956, 10.8], [5.318, 6.712, 5.724], [0.569, 9.319, 8.913], [6.514, 10.289, 7.963], [2.737, 0.776, 9.878], [2.537, 7.649, 12.099], [5.867, 8.585, 10.038], [0.743, 1.449, 11.933], [7.146, 7.318, 16.983], [6.81, 8.898, 8.78], [7.516, 0.275, 14.108], [5.598, 1.404, 6.1], [8.331, 9.049, 9.404], [6.651, 0.181, 6.365], [6.735, 7.722, 7.67], [9.37, 0.597, 8.116], [1.403, 8.63, 12.575], [8.494, 4.187, 7.81], [1.124, 5.967, 8.588], [9.398, 8.479, 7.163], [2.342, 7.92, 7.441], [1.857, 1.486, 7.075], [9.609, 3.67, 10.47], [3.679, 1.793, 10.778], [3.326, 8.342, 15.914], [6.26, 0.83, 13.184], [7.057, 4.287, 8.51], [6.639, 4.568, 13.12], [2.818, 5.676, 6.371], [5.484, 4.293, 8.855], [2.133, 0.092, 15.156], [4.62, 2.615, 6.598], [8.17, 0.663, 5.928], [8.886, 5.684, 7.393], [5.412, 8.626, 11.593], [3.051, 6.698, 13.354], [3.81, 8.516, 11.596], [1.88, 10.378, 6.843], [4.251, 0.024, 16.938], [10.146, 2.288, 11.096], [1.449, 5.424, 10.114], [4.791, 5.529, 8.06], [3.063, 3.156, 11.533], [6.017, 7.477, 12.571], [1.972, 9.331, 8.076], [1.638, 6.504, 7.122], [6.55, 2.102, 12.19], [0.151, 0.672, 13.203], [6.692, 3.658, 11.724], [9.27, 1.555, 6.793], [6.573, 7.714, 6.05], [2.083, 6.682, 10.892], [0.367, 1.914, 6.516], [4.869, 4.063, 5.865], [1.756, 9.873, 17.625], [4.868, 2.918, 8.199], [9.285, 6.987, 6.511], [3.149, 9.836, 9.068], [8.148, 3.914, 11.09], [9.59, 3.572, 8.838], [6.321, 9.27, 5.578], [2.872, 9.804, 16.394], [9.541, 9.507, 8.419], [1.513, 0.464, 10.901], [3.066, 2.214, 6.278], [2.455, 4.142, 10.338], [0.346, 6.641, 6.12], [5.137, 1.749, 16.142], [8.226, 1.711, 19.202], [3.846, 8.627, 19.179], [3.038, 0.794, 21.99], [8.535, 8.137, 17.244], [8.288, 9.886, 21.512], [4.596, 6.694, 18.868], [6.537, 7.481, 23.525], [0.404, 9.345, 14.098], [6.622, 0.624, 19.893], [10.09, 1.092, 19.743], [4.962, 3.318, 19.679], [10.038, 6.042, 22.002], [3.034, 4.668, 23.475], [8.291, 3.377, 23.098], [5.83, 7.86, 17.695], [4.789, 8.629, 23.096], [6.375, 6.072, 19.863], [1.289, 7.158, 21.709], [4.786, 1.913, 21.705], [4.788, 7.16, 21.707], [3.036, 9.918, 23.458], [8.955, 5.015, 15.264], [8.044, 5.013, 19.252], [10.0, 10.148, 15.825], [10.369, 6.104, 17.19], [7.339, 5.698, 17.361], [9.768, 5.875, 19.887], [10.036, 7.48, 23.524], [3.038, 6.041, 22.002], [1.037, 4.307, 18.504], [0.954, 6.276, 18.899], [3.574, 2.832, 15.95], [7.017, 3.333, 19.736], [6.537, 6.044, 21.999], [2.053, 9.31, 19.567], [10.042, 2.228, 23.518], [5.25, 1.92, 18.22], [8.288, 8.632, 23.096], [1.344, 2.392, 17.159], [8.293, 4.636, 21.519], [1.292, 1.912, 21.7], [1.283, 9.884, 21.511], [3.045, 3.099, 19.361], [6.54, 9.924, 23.468], [2.858, 6.284, 19.912], [4.793, 9.885, 21.512], [10.043, 4.67, 23.476], [2.616, 6.561, 15.415], [3.038, 2.224, 23.525], [5.968, 10.005, 12.263], [2.869, 6.172, 17.448], [4.783, 4.634, 21.519], [4.787, 3.377, 23.1], [4.744, 4.684, 18.252], [6.538, 4.671, 23.47], [2.844, 4.012, 17.497], [6.926, 4.813, 15.249], [10.347, 4.065, 16.698], [6.835, 2.886, 15.779], [8.286, 7.161, 21.707], [10.04, 0.793, 21.992], [6.538, 2.231, 23.521], [1.288, 8.628, 23.096], [6.538, 0.795, 21.993], [3.04, 7.478, 23.528], [10.037, 9.922, 23.467], [8.289, 1.912, 21.705], [1.674, 4.621, 15.722], [0.415, 8.287, 19.024], [1.291, 3.377, 23.098], [1.288, 4.633, 21.516], [2.999, 0.574, 19.862], [7.329, 8.54, 13.78], [4.946, 5.505, 15.068], [9.479, 6.955, 15.527], [1.239, 2.322, 19.361], [9.843, 9.637, 17.696], [9.239, 8.286, 13.923], [0.917, 7.556, 15.167], [4.838, 5.658, 13.12], [8.354, 0.661, 17.519], [1.846, 2.54, 12.518], [5.082, 1.123, 14.233], [10.103, 2.547, 15.293], [1.624, 2.095, 15.209], [7.193, 7.163, 15.337], [3.977, 3.978, 12.535], [8.713, 1.169, 15.532], [8.978, 3.457, 18.174], [4.871, 10.495, 19.067]]}, "structure_after_r2SCAN": {"cell_angstrom": [10.5, 10.5, 29.0], "elements": "O O Si O O O O O O Si Si O Si Si Si O O O Si O O O Si O O O Si Si O O Si O O O Si O Si O O Si O O O O O Si O Si O Si Si O O Si Si Si O O O O O Si O O O O Si Si O O O O Hf Hf O Hf O O Hf O Hf O O Hf Hf O Hf O Hf O O O O O O Hf O O O O O Hf O Hf O O Hf Hf O O Hf O O O O O O O O O Hf O O O O Hf O O Hf Hf Hf O O Hf O Hf Hf O O O O O Hf O O Mg O Sc Mg Sc O O Sc O O O O Sc O O Sc O Sc", "tags": "1000010001111101010001000001111010010001110111011001110010010001001010101112121211112221212222111111221111212121222121221211221211112222222211221111111111111111111", "positions_angstrom": [[5.56, 4.263, 10.497], [2.27, 1.735, 8.663], [4.449, 5.534, 6.465], [8.019, 7.15, 5.472], [8.524, 3.012, 6.697], [0.034, 5.017, 10.801], [5.318, 6.712, 5.724], [0.569, 9.319, 8.913], [6.514, 10.289, 7.963], [2.715, 0.766, 9.872], [2.408, 7.753, 11.94], [5.758, 8.543, 9.923], [0.64, 1.478, 11.828], [6.88, 7.422, 16.684], [6.81, 8.898, 8.78], [7.26, 0.271, 13.92], [5.598, 1.404, 6.1], [8.323, 9.053, 9.409], [6.651, 0.181, 6.365], [6.735, 7.722, 7.67], [9.37, 0.597, 8.116], [1.159, 8.626, 12.324], [8.494, 4.187, 7.81], [1.124, 5.967, 8.588], [9.398, 8.479, 7.163], [2.342, 7.92, 7.441], [1.857, 1.486, 7.075], [9.572, 3.752, 10.456], [3.64, 1.776, 10.792], [3.074, 8.392, 15.676], [6.074, 0.888, 12.96], [7.057, 4.287, 8.51], [6.506, 4.671, 13.006], [2.818, 5.676, 6.371], [5.484, 4.293, 8.855], [1.905, 0.126, 14.86], [4.62, 2.615, 6.598], [8.17, 0.663, 5.928], [8.886, 5.684, 7.393], [5.233, 8.71, 11.437], [2.921, 6.812, 13.189], [3.63, 8.716, 11.49], [1.88, 10.378, 6.843], [4.011, 0.092, 16.624], [10.061, 2.345, 11.031], [1.442, 5.419, 10.089], [4.791, 5.529, 8.06], [2.989, 3.14, 11.504], [5.789, 7.566, 12.431], [1.972, 9.331, 8.076], [1.638, 6.504, 7.122], [6.52, 2.182, 12.065], [-0.04, 0.733, 13.055], [6.654, 3.746, 11.66], [9.27, 1.555, 6.793], [6.573, 7.714, 6.05], [2.157, 6.687, 10.763], [0.367, 1.914, 6.516], [4.869, 4.063, 5.865], [1.506, 9.954, 17.327], [4.868, 2.918, 8.199], [9.285, 6.987, 6.511], [3.149, 9.836, 9.068], [8.118, 4.048, 11.065], [9.59, 3.572, 8.838], [6.321, 9.27, 5.578], [2.626, 9.865, 16.112], [9.541, 9.507, 8.419], [1.436, 0.492, 10.832], [3.066, 2.214, 6.278], [2.386, 4.096, 10.286], [0.346, 6.641, 6.12], [4.851, 1.812, 15.827], [7.931, 1.825, 18.872], [3.58, 8.753, 18.839], [2.718, 0.944, 21.644], [8.264, 8.224, 16.959], [7.968, 10.036, 21.166], [4.301, 6.813, 18.52], [6.216, 7.631, 23.179], [0.155, 9.369, 13.86], [6.307, 0.762, 19.557], [9.786, 1.175, 19.401], [4.668, 3.447, 19.367], [9.717, 6.192, 21.656], [2.714, 4.818, 23.129], [7.971, 3.527, 22.752], [5.54, 7.953, 17.347], [4.469, 8.779, 22.75], [6.076, 6.192, 19.525], [0.969, 7.308, 21.363], [4.466, 2.063, 21.359], [4.468, 7.31, 21.361], [2.716, 10.068, 23.112], [8.707, 5.062, 15.0], [7.752, 5.109, 18.958], [9.746, 10.22, 15.562], [10.11, 6.182, 16.875], [7.076, 5.801, 17.075], [9.464, 5.997, 19.556], [9.716, 7.63, 23.178], [2.718, 6.191, 21.656], [0.765, 4.383, 18.185], [0.665, 6.349, 18.588], [3.29, 2.881, 15.62], [6.71, 3.44, 19.414], [6.217, 6.194, 21.653], [1.776, 9.383, 19.256], [9.722, 2.378, 23.172], [4.924, 2.045, 17.891], [7.968, 8.782, 22.75], [1.076, 2.454, 16.856], [7.973, 4.786, 21.173], [0.972, 2.062, 21.354], [0.963, 10.034, 21.165], [2.759, 3.203, 19.047], [6.22, 10.074, 23.122], [2.557, 6.461, 19.584], [4.473, 10.035, 21.166], [9.722, 4.82, 23.13], [2.326, 6.634, 15.163], [2.718, 2.374, 23.179], [5.836, 10.119, 11.962], [2.594, 6.235, 17.16], [4.463, 4.784, 21.173], [4.467, 3.527, 22.754], [4.465, 4.788, 17.928], [6.218, 4.821, 23.124], [2.582, 4.075, 17.169], [6.698, 4.836, 15.111], [10.094, 4.131, 16.399], [6.606, 2.886, 15.53], [7.966, 7.311, 21.361], [9.72, 0.943, 21.646], [6.218, 2.381, 23.175], [0.968, 8.778, 22.75], [6.218, 0.945, 21.647], [2.72, 7.628, 23.182], [9.717, 10.072, 23.121], [7.969, 2.062, 21.359], [1.409, 4.7, 15.424], [0.14, 8.37, 18.698], [0.97, 3.527, 22.752], [0.968, 4.783, 21.17], [2.67, 0.682, 19.514], [7.106, 8.63, 13.584], [4.754, 5.53, 14.903], [9.205, 7.004, 15.243], [0.994, 2.342, 18.98], [9.558, 9.728, 17.43], [8.997, 8.345, 13.644], [0.648, 7.628, 14.919], [4.691, 5.737, 12.974], [8.062, 0.732, 17.227], [1.747, 2.537, 12.468], [4.831, 1.175, 13.919], [9.842, 2.618, 15.003], [1.345, 2.119, 14.897], [6.955, 7.232, 15.052], [3.871, 4.007, 12.476], [8.453, 1.247, 15.275], [8.687, 3.558, 17.87], [4.568, 10.62, 18.745]]}, "run_times": ["melt and quench of 2 cells with the learned potential PET-MAD, 64 runs (163 atoms): 2,967 to 6,470 s each on 4 vCPUs (AMD EPYC, Intel Xeon).", "r²SCAN relaxation, 128 runs (163 atoms): 99 to 826 s each on 16 vCPUs (AMD EPYC, Intel Xeon).", "HSE06 single point, 4 runs (163 atoms): 669 to 952 s each on 16 vCPUs (Intel Xeon)."]}